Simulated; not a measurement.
{"formula": "Ti3Co2Pt", "space_group": "P4/mmm", "property": "orbital make-up of the electronic states", "method": {"name": "r²SCAN, with Löwdin's projections of the states", "program": "our DFT code", "known_error": "In our tests on 61 crystals, our DFT code and VASP agreed within 0.05 eV on a centre and 1 point on a share nine times in ten, but another choice of orbitals often changes a share by 10 to 60% of itself, and typically moves a centre by 0.1 eV, or by 0.3 for an early metal's d and 0.7 for a metal's p."}, "notes": ["Our DFT code projects the states on free atoms' orbitals, made orthogonal by Löwdin's method, and our own script averages over energy, so counts and shares are approximate.", "A shell's centre is the mean energy of the middle 80% of its filled states, over all its element's atoms, and its marks are the means around their 10% and 90% points. Its count includes its share of the bonds, so a formally empty shell has one too.", "Energies are from the Fermi level, and states are counted down to −12 eV, or −17 for Ti 3d. A shell may have gaps between its marks, so its centre is a mean and needn't be a level. Weight in a distant band can pull a mark far out, and the centre too.", "Densities of states are of both spins, and are converged to about 5%, except beside narrow peaks and in dips. Those at the Fermi level are averaged over about 0.1 eV, so beside a steep edge they take in its tail.", "The rest of the states lies in shells that aren't named, such as most elements' outer s, or in no orbital, as between the atoms. Most metals' empty p shells aren't projected on, so their neighbours' counts and shares take in part of that weight.", "These states are calculated without spin–orbit coupling, which would split Pt 5d.", "The remaining notes are on the crystal's structure and ground state.", "r²SCAN puts the magnetic metals Cr, Fe and Co too low in energy beside many of their compounds, so one that has been made can seem unstable, most of all where that element is among its competing phases.", "r²SCAN can give a metal moments that are too large, or that the real one lacks, and can choose the wrong order."], "caution": "The crystal's structure or ground state is in some doubt; see the notes after the results.", "values": {"filled_shells": {"Ti 3d": {"electrons_per_atom": 2.9, "centre_eV": -2.35, "lower_mark_eV": -4.9, "upper_mark_eV": -0.3}, "Co 3d": {"electrons_per_atom": 7.7, "centre_eV": -2.7, "lower_mark_eV": -4.1, "upper_mark_eV": -1.5}, "Pt 5d": {"electrons_per_atom": 8.9, "centre_eV": -4.55, "lower_mark_eV": -5.8, "upper_mark_eV": -2.4}}, "states_at_the_fermi_level_per_eV_per_atom": 0.89, "mean_states_per_eV_per_atom_in_ranges_from_the_fermi_level": {"−1.5 to 0 eV": 0.63, "−0.3 to 0 eV": 0.7, "0 to 0.3 eV": 0.94, "0 to 1.5 eV": 1.43}, "shares_at_the_fermi_level_percent": {"Ti 3d": 71, "Co 3d": 10, "Pt 5d": 6, "the rest": 12}, "states_at_the_fermi_level_per_eV_per_atom_of_its_element": {"Ti 3d": 1.26, "Co 3d": 0.27, "Pt 5d": 0.33}}, "structure": {"cell": {"a": 3.076, "c": 9.015}, "sites": [["Ti", "1a", 0, 0, 0], ["Ti", "2g", 0, 0, 0.3209], ["Co", "2h", 0.5, 0.5, 0.1649], ["Pt", "1d", 0.5, 0.5, 0.5]], "relaxed_in": "r²SCAN", "starting_structure": "a calculated one from the Alexandria database"}, "ground_state": {"method": "r²SCAN", "program": "our DFT code", "energy_above_hull_meV_per_atom": 48, "magnetic_order": "ferromagnetic", "kind_of_order_is_decided_in_this_method": false}, "notes_on_the_results": {"notes": ["Within 1.5 eV of the Fermi level the density of states, per eV and atom and averaged over about 0.1 eV, is highest (2.36) at +1.25 eV. Within 1.5 eV of the Fermi level it is lowest (0.43) at −1.05 eV.", "The remaining notes are on the crystal's structure and ground state.", "The crystal's relaxation moved far from the starting structure.", "The magnetic order is undecided, since the lowest states are too close to rank with confidence."]}, "run_times": {"this_property": ["Our DFT code, r²SCAN single point with density of states (6 atoms, 576 k-points, 3,528-point k-mesh for the density of states, spin-polarised): 30 s on 16 vCPUs (AMD EPYC)."]}}